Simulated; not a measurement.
{"formula": "CuAu2Ga2", "space_group": "Cmc2_1", "property": "Bader charges", "method": {"name": "r²SCAN, with Bader's analysis of the density", "program": "our DFT code", "known_error": "In our tests on over 100 crystals, our DFT code's and VASP's mean charges of an element differed by 0.01 e in the median, and by about 0.3 e at most, in perchlorates, where our DFT code's match a calculation with all the electrons."}, "notes": ["Sites are numbered by element in the order of the structure's list, and are given only where an element's atoms differ by 0.05 e or more.", "A Bader charge is not an oxidation state: in a salt it's usually smaller, and in an alloy it also counts how the atoms share the space.", "Our own script averages the atoms' charges, and gives any maximum of the density on a bond between two like atoms of a non-metal or metalloid to those atoms.", "Electrons between the atoms, as in an electride, count as an atom's unless the density has a maximum there.", "The values leave out spin–orbit coupling."], "values": {"mean_charges_e": {"Cu": 0.18, "Au": -0.68, "Ga": 0.6}, "charges_of_unlike_sites_e": {"Ga1": 0.67, "Ga2": 0.52}, "mean_basin_volumes_Å3": {"Cu": 12.3, "Au": 20.7, "Ga": 13.3}}, "structure": {"cell": {"a": 4.228, "b": 13.877, "c": 5.473}, "sites": [["Cu", "4a", 0, 0.0395, 0], ["Au", "4a", 0, 0.1488, 0.4305], ["Au", "4a", 0, 0.3621, 0.3226], ["Ga", "4a", 0, 0.2283, 0.9806], ["Ga", "4a", 0, 0.449, 0.7883]], "relaxed_in": "r²SCAN", "starting_structure": "a calculated one from the Alexandria database"}, "ground_state": {"method": "r²SCAN", "program": "our DFT code", "energy_above_hull_meV_per_atom": 49, "magnetic_order": "none"}, "run_times": {"this_property": ["Our DFT code, r²SCAN single point with Bader charges (10 atoms, 576 k-points): 75 s on 4 vCPUs (AMD EPYC)."]}}